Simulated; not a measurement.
{"formula": "Cs2Mg3MoF12", "space_group": "C2/m", "property": "relaxed structure and formation energy", "method": {"name": "r²SCAN+U (U = 2.7 eV on Mo)", "program": "dft", "known_error": "On oxides and halides with a U in our tests, it missed measured formation enthalpies by 0.03 eV per atom and volumes by 1% on average. Its competing phases and elements may have used any of our builds. Put on one zero, their energies agreed within 0.13 meV per atom in nine of ten, but about one magnetic run in fifty ended in another state."}, "notes": ["A learned potential took the relaxation's first steps, and DFT finished it. No distortion of lower symmetry was looked for, except any that an order of spins or orbitals brings, so the crystal may be unstable against one.", "The hull is built from a list of measured and predicted phases of these elements, in the same method. Most of those were relaxed by a learned potential and then loosely by DFT, which in a few left the potential's cell as it was.", "The energies of the metals with a U, and of O₂, F₂ and Cl₂, each have a shift that is fitted to measured formation enthalpies.", "In our tests on fluorides of Cr and Co, the method favoured the metal's higher valence by about 0.2 eV per metal atom, which bears on the energy above the hull.", "A label such as Mg1 counts that element's sites, in the structure's order.", "The formation energy is relative to bcc Cs, hcp Mg, Mo's fitted energy and F₂'s fitted energy.", "Our list of phases has no other structure of this formula, so none was compared.", "The gap in r²SCAN+U may be too narrow, but a U on Mo or W can also open a gap in a crystal that is really a metal.", "r²SCAN+U can choose the wrong magnetic order, or give one to a crystal that really has none.", "With a U, an order of the d orbitals can distort a crystal far more than it really does."], "caution": "Some of these results are doubtful; see the notes after them.", "structure": {"cell": {"a": 12.708, "b": 7.293, "c": 7.489, "beta": 124.67}, "sites": [["Cs", "4i", 0.3921, 0, 0.6843], ["Mg", "2a", 0, 0, 0], ["Mg", "4e", 0.25, 0.25, 0], ["Mo", "2c", 0, 0, 0.5], ["F", "4i", 0.0747, 0, 0.3266], ["F", "4i", 0.3128, 0, 0.0578], ["F", "8j", 0.1188, 0.1933, 0.0471], ["F", "8j", 0.1253, 0.1908, 0.671]], "relaxed_in": "r²SCAN+U (U = 2.7 eV on Mo)", "before_relaxation": {"source": "a calculated one from the Alexandria database", "space_group": "R-3m", "cell": {"a": 7.421, "c": 18.951}, "sites": [["Cs", "6c", 0, 0, 0.3958], ["Mg", "9d", 0.5, 0, 0.5], ["Mo", "3a", 0, 0, 0], ["F", "18h", 0.128, 0.872, 0.1834], ["F", "18h", 0.1308, 0.8692, 0.9425]]}}, "values": {"formation_energy_eV_per_atom": -3.394, "energy_above_hull_meV_per_atom": 36, "band_gap_eV": 2.02, "gap_is_direct": false, "least_direct_gap_eV": 2.04, "density_g_per_cm3": 3.86, "volume_Å3_per_atom": 15.85, "magnetic_order": "ferromagnetic", "kind_of_order_is_decided_in_this_method": false, "net_moment_μB_per_formula_unit": 2.0, "dimensions_of_bonding": 3, "is_polar": false, "nearest_neighbours_Å": {"Mg–F": 1.93, "Mo–F": 1.95, "Cs–F": 3.06}, "neighbours": {"Cs": "15 F at 3.06 to 3.77 Å [3 more F at 4.20 to 4.24 Å]", "Mg1 and Mg2": "6 F at 1.93 to 2.08 Å [MgF₆ octahedron]", "Mo": "6 F (4 at 1.95 and 2 at 2.00 Å) [MoF₆ octahedron, angles 85 to 95°]", "F1": "1 Mo at 2.00 Å, 1 Mg at 2.06 Å and 3 Cs (1 at 3.34 and 2 at 3.68 Å)", "F2 and F3": "2 Mg at 1.93 to 1.95 Å (140 to 141° apart) and 2 Cs (1 at 3.06 to 3.09 and 1 at 3.43 to 3.47 Å)", "F4": "1 Mo at 1.95 Å, 1 Mg at 2.08 Å and 2 Cs at 3.40 and 3.61 Å"}, "shortest_distances_of_other_pairs_Å": {"Mg–Mg": 3.65, "Mg–Mo": 3.73, "Cs–Cs": 3.89}, "lowest_mixture_of_other_formulas": [{"formula": "MgF2", "space_group": "P4_2/mnm", "share_of_atoms": 0.5, "formation_energy_eV_per_atom": -3.849, "structure_is_from": "the Materials Project"}, {"formula": "Cs2MoF6", "space_group": "P-3m1", "share_of_atoms": 0.5, "formation_energy_eV_per_atom": -3.012, "structure_is_from": "our own calculations"}], "energy_above_that_mixture_meV_per_atom": 36}, "notes_on_the_results": {"notes": ["The crystal's relaxation began in space group R-3m with 18 atoms in the primitive cell, and didn't keep that symmetry.", "Through its 6 F, each Mg shares corners with 4 Mg (Mg–F–Mg 140 to 141°) and 2 Mo. Through its 6 F, Mo shares corners with 6 Mg. That count leaves out Cs.", "The magnetic order is undecided, since the lowest states are too close to rank with confidence. The spins lie 7.3 Å or more apart and hardly couple, so they would be paramagnetic at all but the lowest temperatures.", "Occupations of the d shells' natural orbitals, out of 1 for each spin, with U = 2.7 eV on Mo: Mo, majority 0.98 × 2, 0.30, 0.28, 0.22 and minority 0.27 × 2, 0.18, 0.14, 0.13.", "The electrons with a U may settle in several states, and this is the lowest that a search found in this cell. The orbitals with a U have less symmetry than the starting structure, and the atoms were free to follow.", "The band gap is indirect, from Γ to the zone-boundary point k = (1, 0, 0). Both edges of the gap belong to the majority spin. The least direct gap within one spin lies at the zone-boundary point k = (1, 0, 0). Here k is in the reciprocal axes of the conventional cell."]}, "run_times": {"relaxation_and_ground_state": ["The learned potential PET-MAD, first guess at the structure, which DFT may not use (18 atoms): 10 s on 4 vCPUs (Intel Xeon).", "r²SCAN+U single point (18 atoms, 50 k-points, spin-polarised): 56 s on 4 vCPUs (Intel Xeon).", "r²SCAN+U search for the lowest filling of the orbitals, 3 runs (18 atoms, 2×2×2 k-mesh, spin-polarised, light settings): 25 s to 3.4 min each on 4 vCPUs (Intel Xeon), summing to 7.1 min.", "r²SCAN+U single point, 16 runs (18 atoms): from 11 s (3×3×3 k-mesh, light settings) to 65 s (50 k-points, spin-polarised) on 4 vCPUs (Intel Xeon), summing to 8.5 min.", "r²SCAN+U single point, 6 runs (36 atoms, spin-polarised): from 7 s (18 k-points, light settings) to 25 s (72 k-points) on 16 vCPUs, summing to 96 s.", "r²SCAN+U relaxation, 5 runs (18 atoms, spin-polarised): from 9 s (36 k-points, 7 steps) to 48 s (36 k-points, 5 steps) on 16 vCPUs, summing to 2.0 min.", "r²SCAN+U single point with band energies, 2 runs (18 atoms, 144 k-points, spin-polarised): 10 s (bands at 16 k-points) and 29 s (bands at 78 k-points) on 16 vCPUs.", "Together these used 2.2 vCPU-hours."]}}